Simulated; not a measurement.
{"formula": "C11H16ClN5O2", "space_group": "Cc", "property": "orbital make-up of the electronic states", "method": {"name": "r²SCAN+rVV10, with Löwdin's projections of the states", "program": "our DFT code", "known_error": "In our tests on 61 crystals, our DFT code and VASP agreed within 0.05 eV on a centre and 1 point on a share nine times in ten, but another choice of orbitals often changes a share by 10 to 60% of itself, and typically moves a centre by 0.1 eV, or by 0.3 for an early metal's d and 0.7 for a metal's p."}, "notes": ["Our DFT code projects the states on free atoms' orbitals, made orthogonal by Löwdin's method, and our own script averages over energy, so counts and shares are approximate.", "A shell's centre is the mean energy of the middle 80% of its filled states, over all its element's atoms, and its marks are the means around their 10% and 90% points. Its count includes its share of the bonds, so a formally empty shell has one too.", "Energies are from the valence-band top, and states are counted down to −12 eV. A shell may have gaps between its marks, so its centre is a mean and needn't be a level. Weight in a distant band can pull a mark far out, and the centre too.", "The shares of the highest filled and the lowest empty state are means over any states that are degenerate with them. Those within 0.3 eV can differ, since a flatter band nearby can outweigh that state.", "The rest of the states lies in shells that aren't named, such as most elements' outer s, or in no orbital, as between the atoms.", "The remaining notes are on the crystal's structure and ground state.", "In a crystal of molecules, the gap in r²SCAN+rVV10 was typically 35 to 45% narrower than by G₀W₀ in our tests."], "caution": "Some of these results are doubtful; see the notes after them.", "values": {"filled_shells": {"C 2p": {"electrons_per_atom": 2.6, "centre_eV": -5.78, "lower_mark_eV": -9.4, "upper_mark_eV": -2.9}, "H 1s": {"electrons_per_atom": 0.7, "centre_eV": -5.51, "lower_mark_eV": -10.1, "upper_mark_eV": -2.2}, "O 2p": {"electrons_per_atom": 4.4, "centre_eV": -3.9, "lower_mark_eV": -8.2, "upper_mark_eV": -1.0}, "N 2p": {"electrons_per_atom": 3.5, "centre_eV": -4.16, "lower_mark_eV": -9.8, "upper_mark_eV": -0.5}, "Cl 3p": {"electrons_per_atom": 5.1, "centre_eV": -3.35, "lower_mark_eV": -6.7, "upper_mark_eV": -1.9}}, "shares_within_0.3_eV_of_the_valence_band_top_percent": {"N 2p": 60, "O 2p": 14, "C 2p": 13, "H 1s": 11, "the rest": 2}, "shares_within_0.3_eV_of_the_conduction_band_bottom_percent": {"C 2p": 51, "N 2p": 35, "Cl 3p": 4, "H 1s": 2, "the rest": 8}, "shares_of_the_highest_filled_state_percent": {"N 2p": 55, "O 2p": 17, "C 2p": 15, "H 1s": 11, "the rest": 2}, "shares_of_the_lowest_empty_state_percent": {"C 2p": 51, "N 2p": 33, "Cl 3p": 4, "H 1s": 2, "the rest": 9}}, "structure": {"cell": {"a": 22.665, "b": 4.399, "c": 12.717, "beta": 108.68}, "sites": [["C", "4a", 0, -0.0121, 0], ["C", "4a", 0.0046, 0.1587, 0.2862], ["C", "4a", 0.0596, 0.2235, 0.3883], ["C", "4a", 0.1119, 0.1063, 0.0446], ["C", "4a", 0.1628, 0.4031, 0.1858], ["C", "4a", 0.2165, 0.1564, 0.0942], ["C", "4a", 0.2712, 0.1233, 0.4888], ["C", "4a", 0.3219, 0.0353, 0.4411], ["C", "4a", 0.331, 0.1391, 0.1594], ["C", "4a", 0.3808, 0.1988, 0.1055], ["C", "4a", 0.4463, 0.4659, 0.3934], ["H", "4a", 0.0004, 0.1702, 0.0579], ["H", "4a", 0.0027, 0.3261, 0.2219], ["H", "4a", 0.0099, 0.0684, 0.7539], ["H", "4a", 0.057, 0.4578, 0.4157], ["H", "4a", 0.1029, 0.1962, 0.3701], ["H", "4a", 0.2262, 0.1215, 0.4244], ["H", "4a", 0.2792, 0.3538, 0.5233], ["H", "4a", 0.3109, 0.1867, 0.8992], ["H", "4a", 0.3245, 0.2038, 0.38], ["H", "4a", 0.3279, 0.3329, 0.2107], ["H", "4a", 0.3437, 0.0636, 0.7122], ["H", "4a", 0.3748, 0.4258, 0.0677], ["H", "4a", 0.4025, 0.5034, 0.4098], ["H", "4a", 0.4263, 0.1894, 0.1692], ["H", "4a", 0.447, 0.2322, 0.3631], ["H", "4a", 0.4946, 0.2692, 0.0378], ["O", "4a", 0.3812, 0.9755, 0.0247], ["O", "4a", 0.4473, 0.3224, 0.8092], ["N", "4a", 0.0586, -0.0144, 0.9763], ["N", "4a", 0.108, 0.2994, 0.1257], ["N", "4a", 0.1647, 0.0324, 0.0259], ["N", "4a", 0.2186, 0.3461, 0.1797], ["N", "4a", 0.2705, 0.0916, 0.0755], ["Cl", "4a", 0.1615, 0.3444, 0.7915]], "relaxed_in": "r²SCAN+rVV10", "starting_structure": "a measured one from the Crystallography Open Database"}, "ground_state": {"method": "r²SCAN+rVV10", "program": "our DFT code", "energy_above_hull_meV_per_atom": 246, "magnetic_order": "none"}, "notes_on_the_results": {"notes": ["What a shell has below the lowest energy that is counted, as in the 2s bands of N, O and F, is left out, so its count can be short. That limit may run through a band here, so the marks and centres of H 1s may depend on it.", "The remaining notes are on the crystal's structure and ground state.", "Its volume ends 8% smaller than in the measured structure from which it began. The calculation leaves out thermal and zero-point expansion."]}, "run_times": {"this_property": ["Our DFT code, r²SCAN+rVV10 single point with density of states (70 atoms, 108 k-points, 845-point k-mesh for the density of states): 5.8 min on 16 vCPUs (AMD EPYC)."]}}